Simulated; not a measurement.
{"formula": "LaHfNbN3", "space_group": "P2_1/m", "property": "Bader charges", "method": {"name": "r²SCAN, with Bader's analysis of the density", "program": "our DFT code", "known_error": "In our tests on over 100 crystals, our DFT code's and VASP's mean charges of an element differed by 0.01 e in the median, and by about 0.3 e at most, in perchlorates, where our DFT code's match a calculation with all the electrons."}, "notes": ["Sites are numbered by element in the order of the structure's list, and are given only where an element's atoms differ by 0.05 e or more.", "A Bader charge is not an oxidation state: in a salt it's usually smaller, and in an alloy it also counts how the atoms share the space.", "Our own script averages the atoms' charges, and gives any maximum of the density on a bond between two like atoms of a non-metal or metalloid to those atoms.", "Electrons between the atoms, as in an electride, count as an atom's unless the density has a maximum there.", "The values leave out spin–orbit coupling."], "values": {"mean_charges_e": {"La": 1.66, "Hf": 2.16, "Nb": 1.56, "N": -1.79}, "charges_of_unlike_sites_e": {"N1": -1.83, "N2": -1.81, "N3": -1.74}, "mean_basin_volumes_Å3": {"La": 17.7, "Hf": 11.6, "Nb": 13.1, "N": 12.4}}, "structure": {"cell": {"a": 5.754, "b": 3.31, "c": 8.585, "beta": 103.38}, "sites": [["La", "2e", 0.1443, 0.25, 0.192], ["Hf", "2e", 0.7318, 0.25, 0.4502], ["Nb", "2e", 0.3804, 0.25, 0.8641], ["N", "2e", 0.0657, 0.25, 0.6492], ["N", "2e", 0.5321, 0.25, 0.6462], ["N", "2e", 0.7379, 0.25, 0.014]], "relaxed_in": "r²SCAN", "starting_structure": "a calculated one from the Alexandria database"}, "ground_state": {"method": "r²SCAN", "program": "our DFT code", "energy_above_hull_meV_per_atom": 31, "magnetic_order": "none"}, "run_times": {"this_property": ["Our DFT code, r²SCAN single point with Bader charges (12 atoms, 560 k-points): 17 s on 16 vCPUs (AMD EPYC)."]}}